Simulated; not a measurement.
{"step": "CH3OH* → CH2OH* + H*", "face": "HfN(100)", "about": "Part of a network of reactions for the thermal atomic layer deposition of HfN on itself. The slab was cut from the crystal at rev-vdW-DF2's lattice (a = 4.529 Å), and is 6.9 Å thick, with its lowest 50% of atoms held and Hf and N outermost. In rev-vdW-DF2 it had the lowest surface energy of 6 endings with the film's own formula, of 6 low-index faces that aren't polar, each in its smallest cell. In rev-vdW-DF2's tests of this slab with Cl, CO and an adatom, a finer k-mesh than the energies' moved an energy of adsorption by up to 0.02 eV (1.1%), a wider cell (where the site was the same) by 0.01 eV (0.6%), and more held layers by 0.07 eV (3.0%), where the percentages are of those energies' mean size. Its low work function can bring the program's warning of density in the vacuum, but 7.5 Å more vacuum moved the energies of NH₃, NH₂ and Br by at most 0.001 eV (0.1% of their binding). Vibrations are taken on a rigid slab, so by the reduced mass the stretch of a bond to one of its N, other than H's, can be a quarter or more too low.", "method": "Plane-wave PAW DFT in our DFT code. rev-vdW-DF2 made the structures and vibrations, from starts that learned potentials proposed, and r²SCAN+rVV10, optB88-vdW and RPBE are single points on those structures. optB88-vdW is close kin to rev-vdW-DF2, so their agreement shows little, and RPBE has no dispersion, so it binds large fragments too weakly. A star marks what is adsorbed. Each fragment is alone in its cell on a clean face, where a film that grows is crowded and rough. Energies are electronic, with no zero-point energy unless they say so. The slab is Hf40N40, with its lowest 40 atoms held, in a cell of 1.03 nm² by 25 Å, with a dipole correction. Its k-mesh is 2×2 shifted for structures and 3×3 for energies, which are extrapolated from a Gaussian smearing of 0.2 eV. Each energy had a search for lower electronic states. rev-vdW-DF2's also tested for a magnet, and the other methods have spin only where it found one. Wavenumbers are with the slab held still, so by the reduced mass the stretch of a bond to one of its atoms is too low, by up to about half where that atom is much the lighter. Reactants and products are each at their lowest found, and apart, from runs that aren't among those timed here. Free molecules and solids were relaxed in rev-vdW-DF2 too, in cells and meshes of their own, and each method has one cutoff for them and the slab. Atoms count as bonded within 1.22 times the sum of their covalent radii plus 0.1 Å, and hollows of different stacking aren't told apart.", "search": "The learned potential PET-MAD began 18 scans and 40 guesses with the bonds half made, and refined the lowest, which it also tried at 24 other places. Another learned potential climbed from 32 copies of the lowest tops. DFT tried 3 of the lowest paths, and a lower one may exist. Moves between sites and conformers are taken to be faster than the step. One calculator jumped between all these structures, which is the likely cause of any warning on its trajectory's energy.", "known_errors": ["Against 15 barriers of small molecules on Ru, Rh, Ir and NiAl, derived from measurements (three are those of functionals that match molecular beams, one of them RPBE), the mean absolute error was 0.41 eV (46% of the mean size) in rev-vdW-DF2, 0.50 (55%) in r²SCAN+rVV10, 0.35 (39%) in optB88-vdW and 0.16 (18%) in RPBE. On average rev-vdW-DF2 put the 7 from the gas 0.56 eV (77%) too low, the 5 splittings on the surface 0.29 eV (31%) too low and the 3 recombinations 0.28 eV (22%) too high. In rev-vdW-DF2, 29 differences between them of over 0.2 eV (0.87 on average) were 58% off, and 86% had the right sign. So rev-vdW-DF2 missed our pass mark (0.2 eV and 25%, with differences under 50% off and 85% right in sign). RPBE met it. Trends between faces are barely tested. No measured case had a halogen, a precursor or a large ligand, or was on Mo or a silicide.", "A random 162 steps were searched again on PET-MAD alone, about three times as hard and from another seed. In rev-vdW-DF2 its top was over 0.1 eV lower (about 14% of a typical barrier) in 24, and that much higher in 11. Only 10 of the lower ones were converged saddles that lead to the products, and those were at most 0.5 eV lower.", "As a test of the program alone, VASP made r²SCAN+rVV10 single points on the same structures for 1099 steps of smaller fragments without spin. Its barriers differed from our DFT code's by a mean 0.004 eV (0.6% of their mean size), and by at most 0.03."], "outcome": "The top is a saddle that was converged on DFT's forces, with a negative curvature along its mode. DFT relaxations from its two sides gave the structures before and after it. Those could stop at 0.05 eV/Å, so either may be a shelf and no true minimum.", "top_above_the_reactants_eV": {"rev-vdW-DF2": 1.43, "r²SCAN+rVV10": 1.4, "optB88-vdW": 1.49, "RPBE": 1.62, "range": "0.22 eV, 15% of their mean size (0.09 eV without RPBE)"}, "top_above_the_free_molecule_eV": {"rev-vdW-DF2": 0.53, "r²SCAN+rVV10": 0.37, "optB88-vdW": 0.52, "RPBE": 1.31, "range": "0.94 eV, 138% of their mean size (0.16 eV without RPBE)", "signs": "agree"}, "reaction_energy_eV": {"rev-vdW-DF2": -0.2, "r²SCAN+rVV10": -0.53, "optB88-vdW": -0.37, "RPBE": -0.23, "range": "0.33 eV, 99% of their mean size (0.33 eV without RPBE)", "signs": "agree"}, "rates": {"about": "By transition-state theory, at kT/h over the highest in free energy of the top and the two sides, with no tunnelling, diffusion or count of equivalent paths. Where two fragments meet, a constant is per site, and is to be multiplied by both coverages. The adsorbate's atoms vibrate harmonically on a rigid slab, with imaginary modes and those under 50 cm⁻¹ raised to that, which understates the entropy of what is loosely bound.", "°C": [200, 300, 400], "forward": {"rev-vdW-DF2_zero_point_change_to_the_top_eV": -0.15, "rev-vdW-DF2_prefactor_over_the_top_at_300_°C_per_s": "5.0e+11", "log10_rate_constant_per_s": {"rev-vdW-DF2": [-1.9, 0.5, 2.2], "r²SCAN+rVV10": [-1.7, 0.7, 2.4], "optB88-vdW": [-2.5, 0.0, 1.7], "RPBE": [-3.9, -1.2, 0.8], "range": [2.2, 1.9, 1.6], "range_without_RPBE": [0.8, 0.7, 0.7]}}, "backward": {"rev-vdW-DF2_zero_point_change_to_the_top_eV": 0.04, "rev-vdW-DF2_prefactor_over_the_top_at_300_°C_per_s": "3.0e+12", "log10_rate_constant_per_s": {"rev-vdW-DF2": [-5.3, -2.2, -0.1], "r²SCAN+rVV10": [-8.5, -4.9, -2.3], "optB88-vdW": [-7.7, -4.2, -1.7], "RPBE": [-7.6, -4.1, -1.7], "range": [3.2, 2.7, 2.2], "range_without_RPBE": [3.2, 2.7, 2.2]}}, "from_the_gas": {"about": "Of an ideal gas that is trapped at every collision, and then either leaves or takes this step, on 15 sites a nm².", "collisions_per_site_and_s_at_10_Pa": [14000.0, 13000.0, 12000.0], "log10_chance_per_collision": {"rev-vdW-DF2": [-9.2, -8.2, -7.6], "r²SCAN+rVV10": [-7.4, -6.8, -6.3], "optB88-vdW": [-9.1, -8.2, -7.5], "RPBE": [-17.5, -15.1, -13.4], "range": [10.1, 8.3, 7.1], "range_without_RPBE": [1.8, 1.4, 1.3]}}}, "in_rev-vdW-DF2": {"apart": {"CH3OH*": "O to 1 Hf", "CH2OH*": "C to 1 Hf; O to 1 Hf", "H*": "H to 1 Hf"}, "along_the_path": {"before": {"eV_against_the_top_on_the_structures_mesh": -1.41, "parting_C1–H4_Å": 1.1, "bonded": "O to 1 Hf"}, "top": {"eV_against_the_top_on_the_structures_mesh": 0.0, "parting_C1–H4_Å": 1.51, "bonded": "C to 1 Hf; H to 1 Hf and 1 N; O to 1 Hf"}, "after": {"eV_against_the_top_on_the_structures_mesh": -0.23, "parting_C1–H4_Å": 2.13, "bonded": "C to 1 Hf; H to 1 N; O to 1 Hf"}}, "at_the_top": {"bonds_to_the_slab_Å": {"C1–Hf(s)": [2.62], "H4–N(s)": [1.24], "H4–Hf(s)": [2.09], "O5–Hf(s)": [2.33]}, "own_bonds_Å": {"C1–H2": 1.1, "C1–H3": 1.1, "C1–O5": 1.49, "O5–H6": 0.97}, "bader_charge_e": -0.24, "bader_charges_e": {"C1": 0.01, "H2": -0.0, "H3": -0.01, "H4": 0.32, "O5": -1.11, "H6": 0.55}, "work_function_eV": {"clean": 2.87, "with_it": 2.63}, "d_band_centre_of_the_bonded_atoms_when_clean_eV": 1.44, "largest_move_of_a_slab_atom_Å": 0.09, "wavenumbers_cm-1": "1081i 131 150 219 286 304 445 588 839 1060 1123 1202 1221 1397 1554 2903 2970 3605", "structure_Å": "C1 0.00 0.00 2.26; H2 0.73 0.05 3.09; H3 -0.78 -0.74 2.53; H4 0.83 0.41 1.07; O5 -0.64 1.34 2.15; H6 -1.35 1.45 2.81; Hf(s) 0.08 -1.17 -0.08; N(s) 1.17 0.93 -0.01; Hf(s) -0.95 1.95 -0.08"}}, "notes": ["No barrier was sought between the gas and its adsorbed state."], "run_times": ["a search for a fragment's poses with the learned potential PET-MAD (86 atoms): 228 s on 16 vCPUs (Intel Xeon).", "a search for a step's saddles with the learned potential PET-MAD (86 atoms): 1,329 s on 16 vCPUs (AMD EPYC).", "rev-vdW-DF2 search for a saddle and its ends in our DFT code, with the learned potential PET-MAD choosing the steps, 2 runs (86 atoms): 575 to 1,009 s each on 16 vCPUs (AMD EPYC).", "rev-vdW-DF2 relaxation of a slab in our DFT code (80 atoms): 41 s on 16 vCPUs (AMD EPYC).", "rev-vdW-DF2 single point on a slab in our DFT code, with a search for lower electronic states, 3 runs (80 to 86 atoms): 50 to 641 s each on 16 vCPUs (AMD EPYC, Intel Xeon).", "r²SCAN+rVV10 single point on a slab in our DFT code, with a search for lower electronic states, 2 runs (80 to 86 atoms): 185 to 378 s each on 16 vCPUs (AMD EPYC).", "optB88-vdW single point on a slab in our DFT code, with a search for lower electronic states, 2 runs (80 to 86 atoms): 68 to 82 s each on 16 vCPUs (AMD EPYC).", "RPBE single point on a slab in our DFT code, with a search for lower electronic states, 2 runs (80 to 86 atoms): 60 to 83 s each on 16 vCPUs (AMD EPYC).", "searches for saddles and their ends with a learned potential, and not DFT (86 atoms): 8 s on one shared H100.", "rev-vdW-DF2 force constants of an adsorbate by finite differences in our DFT code (86 atoms): 741 s on 16 vCPUs (AMD EPYC)."]}